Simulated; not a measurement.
{"formula": "SrAu2Br8", "space_group": "I422", "property": "Mössbauer parameters", "of": {"nucleus": "197Au"}, "method": {"name": "r²SCAN+rVV10", "program": "dft", "known_error": "Those of linear gold(I) were 11 to 38% too small, and those of square-planar gold(III) up to 1.9 mm/s off, most of all where the measured one is near zero."}, "notes": ["Spin–orbit coupling is left out, which can move the gradients at and beside Au. In our tests it moved some heavy elements' by next to nothing, and Bi's in Bi₂Se₃ by over half."], "caution": "The crystal's structure or ground state is in some doubt; see the notes after the results.", "structure": {"cell": {"a": 7.276, "c": 12.896}, "sites": [["Sr", "2a", 0, 0, 0], ["Au", "4d", 0, 0.5, 0.25], ["Br", "16k", 0.1645, 0.3195, 0.6184]], "relaxed_in": "r²SCAN+rVV10", "starting_structure": "a calculated one from the Alexandria database"}, "values": {"sites": {"Au": {"isomer_shift_mm_per_s": null, "quadrupole_splitting_mm_per_s": -0.1, "Vzz_1e21_V_per_m2": -0.95, "asymmetry": 0.07, "Vzz_axis": "at right angles to c"}}}, "ground_state": {"method": "r²SCAN+rVV10", "program": "dft", "energy_above_hull_meV_per_atom": 17, "magnetic_order": "none"}, "notes_on_the_results": {"notes": ["The parameters are for atoms at rest. Velocities are for the γ ray of 77.3 keV. The splitting has the sign of eQVzz, for the ground level's tabulated quadrupole moment Q of +547 mb (Stone, IAEA, INDC(NDS)-0833, 2021).", "At Au the isomer shift comes out as +0.26 mm/s.", "By Löwdin's projections in the DFT code, Au's d orbitals hold 9.37 electrons, and dxy + dx²−y² − (dxz + dyz)/2 − dz² is +0.26, with z along the axis of Vzz. These counts move charge from anions to cations, so they compare only between sites with like neighbours, and to about 0.03 electron. A positive imbalance makes Vzz more positive, but uneven p orbitals, which aren't counted, often outweigh it.", "The isomer shift is against a source in Pt, from the density at the nucleus by a straight line that is fitted to the measured shifts of 12 sites. It misses those by nearly a fifth of their range, so the shift isn't given as a value.", "The remaining notes are on the crystal's structure and ground state.", "In our tests on compounds of Rh, Ir, Pd, Pt or Au with oxygen or a halogen, so narrow a gap in r²SCAN+rVV10 was typically 45 to 65% narrower than HSE06's, which may itself be too wide."]}, "run_times": {"this_property": ["r²SCAN+rVV10 single point with electric field gradients (11 atoms, 5×5×5 k-mesh): 14 s on 4 vCPUs (Intel Xeon).", "r²SCAN+rVV10 single point (11 atoms, 5×5×5 k-mesh): 16 s on 4 vCPUs (AMD EPYC).", "Together these used 2.0 vCPU-minutes."]}}